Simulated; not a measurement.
{"formula": "AgCuP2S6", "space_group": "C2/c", "property": "refractive index and optical absorption", "method": {"name": "r²SCAN by independent particles, moved to HSE06's gap, without excitons, local fields, phonons or spin–orbit coupling", "program": "dft", "known_error": "In our tests on 54 crystals with direct gaps over 1.2 eV, it missed the refractive index measured below the gap by 3% on average, while Abbe numbers were about a quarter too high, and absorption near the edge was often only half the measured."}, "notes": ["The onsets share the error of HSE06's gap. In our tests on 80 compounds of Cu or Ag, HSE06 missed the measured gap by 0.35 eV on average, and was usually too narrow.", "Coordinates of k are in the reciprocal axes of the conventional cell.", "The remaining notes are on the crystal's structure and ground state.", "r²SCAN puts Cu's and Ag's filled d levels too high, so such a compound's gap is typically 0.6 to 1.1 eV too narrow, and can close."], "values": {"refractive_index_at_long_wavelengths": 2.62, "electronic_permittivity": 6.86, "refractive_index_at_589_nm": 2.87, "refractive_index_at_589_nm_by_polarisation": {"nearly perpendicular to the ab plane": 2.8, "along b": 2.88, "at 4° from a": 2.91}, "birefringence_at_long_wavelengths": 0.102, "birefringence_at_589_nm": 0.109, "abbe_number": null, "onset_of_direct_absorption_at_1_per_μm_eV": 2.71, "onset_above_band_gap_eV": 0.05, "onset_of_direct_absorption_at_10_per_μm_eV": 2.97, "direct_absorption_at_589_nm_per_μm": 0, "efficiency_of_an_ideal_solar_cell_0.5_μm_thick_by_direct_absorption_percent": 8.5}, "structure": {"cell": {"a": 12.747, "b": 12.414, "c": 5.905, "beta": 115.13}, "sites": [["Ag", "4e", 0, 0.2216, 0.25], ["Cu", "4e", 0, 0.7763, 0.25], ["P", "8f", 0.2232, 0.4172, 0.2381], ["S", "8f", 0.1054, 0.0808, 0.6302], ["S", "8f", 0.1512, 0.2711, 0.1089], ["S", "8f", 0.149, 0.4473, 0.5004]], "relaxed_in": "r²SCAN", "starting_structure": "a calculated one from the Alexandria database"}, "ground_state": {"method": "r²SCAN", "program": "dft", "energy_above_hull_meV_per_atom": 88, "magnetic_order": "none"}, "notes_on_the_results": {"notes": ["Every transition is moved up by 0.76 eV, which makes the least direct gap 2.67 eV, as in HSE06. That is also its band gap, to within 0.02 eV.", "The transition across r²SCAN's least direct gap, at a point near k = (0.6, 0.02, −0.34), is weak: its Kane energy 2|p|²/m is 0.11 eV, as a mean over polarisations. The first transition at that point whose mean Kane energy is 1 eV or more lies 2.00 eV higher.", "Some polarisation reaches 1 per μm at 2.67 eV, and at 2.87 eV all of them do, a spread of 0.19 eV. The first polarisation lies along b and the last nearly perpendicular to the bc plane, 90° apart.", "Up to 10 eV, the mean ε₂, smoothed by 0.1 eV, has peaks of 8.2 at 4.7 eV and 6.2 at 9.3 eV.", "The mean index rises by 0.2785 from 656 to 486 nm, for an Abbe number of 6.7, which doesn't count, since the crystal absorbs at or near those wavelengths.", "Sunlight (AM1.5G) offers 4.4 mA/cm² above the band gap of 2.66 eV, of which a film 500 nm thick on a mirror, with no reflection at its front, absorbs 3.9. With only the radiative loss of a perfect absorber with that gap, a film's efficiency would be 8.5%."]}, "run_times": {"this_property": ["HSE06 single point with band energies (20 atoms, 24 k-points, bands at 4 k-points): 33 s on 16 vCPUs (AMD EPYC).", "r²SCAN single point with independent-particle optics (20 atoms, 45 k-points, 165 bands, k·p interpolation between the k-points): 92 s on 4 vCPUs (AMD EPYC).", "r²SCAN single point with independent-particle optics (20 atoms, 45 k-points, 1 k-point for the optics, 33 empty bands): 39 s on 4 vCPUs (AMD EPYC).", "Together these used 18 vCPU-minutes."]}}